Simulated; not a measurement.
{"formula": "CsK2AgO2", "space_group": "I4/mmm", "property": "relaxed structure and formation energy", "method": {"name": "r²SCAN+rVV10", "program": "dft"}, "notes": ["The hull is built from a list of measured and predicted phases of these elements, in the same method. Most of those were relaxed by a learned potential and then loosely by DFT, which in a few left the potential's cell as it was.", "In our tests the cohesive energies of 22 transition metals missed by 0.4 eV per atom on average, and a compound carries its elements' errors in proportion.", "The formation energy is relative to bcc Cs, bcc K, fcc Ag and O₂ molecules.", "r²SCAN+rVV10 puts Cu's and Ag's filled d levels too high, so such a compound's gap is typically 0.8 to 1.5 eV too narrow, and can close."], "values": {"formation_energy_eV_per_atom": -1.089, "energy_above_hull_meV_per_atom": 15, "cohesive_energy_eV_per_atom": 3.0, "band_gap_eV": 1.88, "gap_is_direct": false, "least_direct_gap_eV": 2.02, "density_g_per_cm3": 4.19, "volume_Å3_per_atom": 23.15, "magnetic_order": "none", "dimensions_of_bonding": 3, "is_polar": false, "nearest_neighbours_Å": {"Ag–O": 2.0, "K–O": 2.7, "Cs–O": 2.92}, "neighbours": {"Cs": "2 O at 2.92 Å (180° apart) [8 more O at 4.26 Å]", "K": "4 O at 2.70 Å [KO₄, with angles of 92 and 160°]", "Ag": "2 O at 2.00 Å (180° apart)", "O": "1 Ag at 2.00 Å, 4 K at 2.70 Å and 1 Cs at 2.92 Å [OAgK₄Cs octahedron, angles 80 to 100°]"}, "shortest_distances_of_other_pairs_Å": {"Cs–K": 3.62, "K–Ag": 3.62, "Cs–Ag": 3.76, "K–K": 3.76}, "lowest_mixture_of_other_formulas": [{"formula": "K3AgO2", "space_group": "P2_12_12_1", "share_of_atoms": 0.667, "formation_energy_eV_per_atom": -1.097, "structure_is_from": "the Materials Project"}, {"formula": "Cs3AgO2", "space_group": "P2_1/c", "share_of_atoms": 0.333, "formation_energy_eV_per_atom": -1.097, "structure_is_by_analogy": true}], "energy_above_that_mixture_meV_per_atom": 8}, "structure": {"cell": {"a": 5.315, "c": 9.835}, "sites": [["Cs", "2a", 0, 0, 0], ["K", "4d", 0, 0.5, 0.25], ["Ag", "2b", 0, 0, 0.5], ["O", "4e", 0, 0, 0.2965]], "relaxed_in": "r²SCAN+rVV10", "before_relaxation": {"source": "a calculated one, made by putting other elements into a structure from the Materials Project or the Crystallography Open Database and relaxing it with the learned potential PET-OMat", "space_group": "I4mm", "cell": {"a": 5.019, "c": 12.393}, "sites": [["Cs", "2a", 0, 0, 0], ["K", "4b", 0, 0.5, 0.215], ["Ag", "2a", 0, 0, 0.4454], ["O", "2a", 0, 0, 0.2821], ["O", "2a", 0, 0, 0.6094]]}}, "notes_on_the_results": {"notes": ["DFT reaches this structure both by itself and after a learned potential has taken the relaxation's first steps. No distortion of lower symmetry was looked for, except any that an order of spins or orbitals brings, so the crystal may be unstable against one.", "The crystal's relaxation began in space group I4mm with 6 atoms in the primitive cell, and ended within 0.03 Å of the higher symmetry of space group I4/mmm.", "The crystal lies 15 meV per atom above another structure of this formula, one built by analogy with a form of CsK₂AuO₂, in space group Pnma. That structure has a formation energy of −1.104 eV per atom and 23.2 Å³ per atom, and is listed with 24 atoms in its primitive cell. On its own mesh of k-points, that structure's gap is 2.5 eV in r²SCAN+rVV10.", "No moments survive from a start with parallel spins.", "The band gap is indirect, from the zone-boundary point k = (0, 0, 1) to a point near k = (0.48, 0, 0). The least direct gap lies at the zone-boundary point k = (0.5, 0, 0.5). Here k is in the reciprocal axes of the conventional cell."], "on_the_method": {"known_error": "On compounds with a large volume per atom in our tests, it missed measured formation enthalpies by 0.06 eV per atom and volumes by 1.7% on average. Its competing phases and elements may have used any of our builds. Put on one zero, their energies agreed within 0.13 meV per atom in nine of ten, but about one magnetic run in fifty ended in another state."}}, "run_times": {"relaxation_and_ground_state": ["r²SCAN+rVV10 single point, 2 runs (6 atoms, 75 k-points, spin-polarised): 5 to 6 s each on 4 vCPUs (AMD EPYC).", "r²SCAN+rVV10 relaxation, 5 runs (6 atoms): from 4 s (75 k-points, 2 steps) to 8 s (36 k-points, 9 steps) on 4 vCPUs (AMD EPYC), summing to 30 s.", "r²SCAN+rVV10 single point with band energies, 2 runs (6 atoms, 75 k-points): 5 s (bands at 25 k-points) and 7 s (bands at 63 k-points) on 4 vCPUs (AMD EPYC).", "Together these used 3.5 vCPU-minutes."]}}